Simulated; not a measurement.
{"property": "XPS core-level shifts at a defect", "host": "β-Si₃N₄", "formula": "Si3N4", "space_group": "P6_3/m", "defect": "Ti on a site of Si next to an interstitial H", "symbol": "Ti_Si–H_i(-1)", "charge": -1, "series": ["Core-level shifts of Ti in β-Si₃N₄", "Core-level shifts of the host's atoms around a guest on a site of Si next to an interstitial H in β-Si₃N₄"], "method": "Every value is calculated by DFT, and not measured, in the plane-wave PAW program VASP 6.6.1. The cell has 168 sites, on a lattice from r²SCAN in our DFT code, with one mean-value k-point, a cutoff of 410 eV and the PAW files H, N, Si_GW and Ti_sv. The start is the lowest state of this charge in an earlier search of many sites, shapes and spins, in r²SCAN and HSE06. Its relaxation is in the meta-GGA r²SCAN, as a closed shell. That state's bonds, charges and core levels are used to choose at most three atoms, within 5.5 Å of the defect. On that structure, r²SCAN, the screened hybrid HSE06 and the GGA PBEsol give each one's binding energy as the difference of two total energies (ΔSCF), without and with a whole core hole. Its electron leaves the cell, the valence electrons relax, and the atoms and the other core electrons are held. The hole has no spin, and there is no spin–orbit coupling. Such an energy holds a constant of the PAW file, so only its shift is given, from a reference in the same supercell. Our own code aligns each cell with the perfect one by its far atoms' core levels, and takes out the potential of a charged defect's images, as Kumagai and Oba's point charges (Phys. Rev. B 89, 195205) in the crystal's calculated static permittivity. Bader charges are from critic2, with the smooth valence density summed in the whole density's basins, so they can differ from all-electron ones. The warm-ups start from neutral atoms' density, which in a charged cell draws a harmless warning from VASP's mixer (BRMIX).", "definitions": "A positive shift is to a higher binding energy. It's that between two peaks of one sample, with one Fermi level, in the limit of few defects. A defect that moves the Fermi level also moves all the peaks together, which isn't counted. A charged defect's own potential is counted, with no screening by free carriers or by a nearby defect of the other sign. The initial-state part is from the Kohn–Sham core level in the ground state, and the screening part is the rest, which is negative where the electrons screen the hole better than at the reference. The final state is the one that an SCF with a closed shell reached, and there are no satellites, widths or intensities. Few atoms lie beside a dilute defect, so a shift doesn't show that its peak could be seen. A small v is a vacancy.", "lab_check": "This method missed its lab check, whose mark was a mean miss of 25%. On 36 shifts of a host's atom with one or two known bonds changed, r²SCAN's mean miss was 0.63 eV, or 56% of the measured shifts' mean size (59% in HSE06 and 52% in PBEsol). Of the 34 that were measured at 0.3 eV or more, it gave 33 the right sign and 1 almost no shift, but it gave the smaller shift of Si–H in silicon the wrong sign. All are lines of O, C, Si, Ge or As, so no metal's line was checked, and none was measured at a lone defect in a bulk crystal. They are of the same bond at a surface, at an interface or in a film, where its strain, screening and charge differ. Our shift was too large in 13 of the 14 where our defect was charged (mostly O–H), and too small in 15 of the 22 where it was neutral. On 6 shifts between two forms of a guest, mostly in heavily doped or implanted samples, r²SCAN's mean miss was 2.55 eV (89%), with every sign right. Most of that miss is from two shifts in SiO₂ between forms of opposite charge, which it made about 2.5 times too large.", "known_error": "In our tests in r²SCAN, a cell about twice as large moved 35 shifts at 16 charged defects by a mean 0.02 eV (1.5% of their mean size) and at most 0.08, and 12 shifts at 6 neutral ones by a mean 0.04 eV (6%) and at most 0.15, at a deep defect in silicon. A cutoff of 600 eV with harder PAW files for the light elements moved 20 shifts by a mean 0.01 eV (0.7%). Like atoms' core levels in the perfect cells differ by up to 0.04 eV, and mostly by under 0.01, so a shift of under 0.1 eV means little. Searching 61 defects again, with three times the random moves, found a lower state at 7 of their 183 stable charges (4%).", "notes": ["H has no core level.", "In our tests on a few gas molecules, the frozen core of this PAW file for Si made Si 2p shifts about 10% larger than all-electron ΔSCF's in PySCF with bonds to F or Cl, and about 20% with bonds to O."], "lines": [{"line": "Ti 2p", "atom": "Ti2", "which": "the defect's own Ti", "neighbours_in_r²SCAN": "1 H at 1.73 Å and 4 N at 1.91 to 1.99 Å", "Bader_charge_in_r²SCAN_e": 2.0, "against": "the line of Ti_Si(0) in the same crystal", "shift_eV": {"r²SCAN": -1.07, "HSE06": -1.16, "PBEsol": -1.03}, "agreement_between_methods": "The three methods agree on the sign. They span 0.13 eV, or 12% of their mean size.", "parts_in_r²SCAN_eV": {"initial_state": -0.96, "screening": -0.11}, "alignment_and_images_included_in_r²SCAN_eV": -0.41, "reference_sites_in_r²SCAN": [{"neighbours": "4 N at 1.88 Å", "Bader_charge_e": 2.04}]}, {"line": "N 1s", "atom": "N6", "which": "the N whose bonds the defect changes most, or one of several such, which is on or near a site of its own, 1.9 Å from the nearest part of the defect", "neighbours_in_r²SCAN": "2 Si at 1.65 to 1.69 Å and 1 Ti at 1.91 Å", "Bader_charge_in_r²SCAN_e": -2.08, "against": "the line of N on the same kind of site in the perfect crystal", "shift_eV": {"r²SCAN": -1.81, "HSE06": -1.79, "PBEsol": -1.72}, "shift_from_the_mean_line_of_all_its_sites_eV": {"r²SCAN": -1.71, "HSE06": -1.69, "PBEsol": -1.63}, "agreement_between_methods": "The three methods agree on the sign. They span 0.09 eV, or 5% of their mean size.", "parts_in_r²SCAN_eV": {"initial_state": -1.46, "screening": -0.35}, "alignment_and_images_included_in_r²SCAN_eV": -0.38, "reference_sites_in_r²SCAN": [{"is_this_atom's": true, "share": 0.75, "neighbours": "3 Si at 1.73 to 1.74 Å", "Bader_charge_e": -2.31, "shift_from_the_mean_eV": 0.1}, {"share": 0.25, "neighbours": "3 Si at 1.73 Å", "Bader_charge_e": -2.31, "shift_from_the_mean_eV": -0.3}]}, {"line": "Si 2p", "atom": "Si17", "which": "of the Si at and around the defect, the one with the largest initial-state shift, which is on or near a site of its own, 3.0 Å from the nearest part of the defect", "neighbours_in_r²SCAN": "4 N at 1.65 to 1.74 Å", "Bader_charge_in_r²SCAN_e": 3.09, "against": "the line of Si in the perfect crystal", "shift_eV": {"r²SCAN": -1.0, "HSE06": -1.0, "PBEsol": -0.97}, "agreement_between_methods": "The three methods agree on the sign. They span 0.03 eV, or 3% of their mean size.", "parts_in_r²SCAN_eV": {"initial_state": -0.95, "screening": -0.05}, "alignment_and_images_included_in_r²SCAN_eV": -0.36, "reference_sites_in_r²SCAN": [{"neighbours": "4 N at 1.73 to 1.74 Å", "Bader_charge_e": 3.08}]}], "structure_in_r²SCAN": {"shape": "One H lies between the sites, with 1 Ti at 1.73 Å, 2 Si at 1.79 Å and 3 N at 2.06 to 2.13 Å. One Ti lies on a 4-fold site of Si, with 1 H at 1.73 Å and 4 N at 1.91 to 1.99 Å. Those two atoms are 1.73 Å apart.", "largest_force_eV_per_Å": 0.03, "triplet_above_the_closed_shell_at_this_structure_and_k_point_eV": 3.49, "nearest_and_most_shifted_atoms": {"columns": "atom, x, y and z (Å from the defect's middle), Bader charge (e), and initial-state shift (eV; N 1s, Si 2p and Ti 2p) from its own site in the perfect crystal, or for one of the defect's own atoms from its reference", "rows": ["H1 0.228 0.835 0.001 -0.57 –", "Ti2 -0.227 -0.835 -0.001 +2.00 -0.96", "Si3 -0.553 1.601 1.414 +3.09 -0.75", "Si4 -0.555 1.602 -1.416 +3.09 -0.75", "N5 1.139 -2.165 -0.004 -2.09 -0.81", "N6 -0.455 -0.059 1.729 -2.08 -1.46", "N7 -0.451 -0.059 -1.731 -2.08 -1.45", "N8 -1.791 -2.059 0.000 -2.12 -0.86", "N9 -1.465 2.121 -0.001 -2.31 -0.75", "N10 1.040 2.318 -1.469 -2.30 -0.53", "N11 1.041 2.319 1.475 -2.30 -0.52", "N12 2.427 0.287 -0.002 -2.30 -0.11", "Si13 2.400 1.260 1.457 +3.08 -0.31", "Si14 2.399 1.258 -1.460 +3.08 -0.31", "Si15 2.670 -1.441 -0.005 +3.09 -0.49", "Si16 -0.386 -1.090 3.019 +3.09 -0.95", "Si17 -0.384 -1.090 -3.022 +3.09 -0.95"]}, "references": {"Ti_Si(0)": "One Ti lies on a 4-fold site of Si, with 4 N at 1.88 Å."}, "primitive_cell_Å": ["0.0000 0.0000 -2.9061", "3.8027 -6.5865 0.0000", "-7.6055 0.0000 0.0000"], "supercell_matrix": [[0, 2, 1], [0, 1, -1], [-4, -1, 0]], "nearest_image_Å": 13.2}, "run_times": ["r²SCAN relaxation in VASP, with core levels and a triplet's single point, 2 runs (168 to 169 atoms): 665 to 682 s each on 16 vCPUs (AMD EPYC).", "r²SCAN relaxation of the perfect cell in VASP, with core levels and Bader charges (168 atoms): 447 s on 16 vCPUs (AMD EPYC).", "r²SCAN single point in VASP, and its Bader charges in critic2, 3 runs (168 to 169 atoms): 176 to 265 s each on 16 vCPUs (AMD EPYC, Intel Xeon).", "r²SCAN single points without a core hole and with each, in VASP, from a semilocal warm-up, 4 runs (168 to 169 atoms): 382 to 1,819 s each on 16 vCPUs (AMD EPYC).", "HSE06 single point without a core hole, in VASP, from a semilocal warm-up, 3 runs (168 to 169 atoms): 684 to 980 s each on 16 vCPUs (AMD EPYC, Intel Xeon).", "HSE06 single point with a core hole, in VASP, from a semilocal warm-up, 7 runs (168 to 169 atoms): 649 to 5,969 s each on 16 vCPUs (AMD EPYC, Intel Xeon).", "PBEsol single points without a core hole and with each, in VASP, from a semilocal warm-up, 4 runs (168 to 169 atoms): 148 to 904 s each on 16 vCPUs (AMD EPYC, Intel Xeon).", "PBEsol single point without a core hole, in VASP, from a semilocal warm-up (168 atoms): 168 s on 16 vCPUs (AMD EPYC)."]}